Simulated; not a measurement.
{"title": "Diffusion of Os through Nb₂N, by Nb vacancies", "series": ["Guests in Nb₂N, on the Nb site", "Os in conducting nitrides, on a metal's site"], "method": "Plane-wave PAW DFT in our DFT code, in a neutral periodic cell of the ideal crystal, of fixed size, at 0 K, with no zero-point energy or spin–orbit coupling. The learned potential PET-OMat-S 1.0 proposed starting structures, and gives none of the values. r²SCAN relaxed them with quicker settings: a 2×2×2 k-mesh, a smearing of 0.2 eV, coarser grids, larger cores for a host's late metals, and plane waves that fade out around 390 eV. r²SCAN's energies are single points at those structures, on a 6×6×6 mesh (interpolated from a coarser one) with that cutoff at 570 eV and a search for lower electronic and magnetic states, and are extrapolated from a smearing of 0.1 eV to none. PBEsol, RPBE and optB86b-vdW gave single points on the coarse mesh, with spin only where r²SCAN has moments and with those structures stretched to each one's own lattice, and take r²SCAN's correction for the mesh.", "search": "The potential found 31 forms and tried 106 paths between them. r²SCAN then made 17 relaxations, screened the saddles that could matter by single points, and made 15 climbing-image elastic bands, from bent starts. No saddle's vibrations were calculated. The search allows one vacancy, within 5.5 Å of the guest, and at most one host atom on a wrong site, so it leaves out clusters of vacancies. This is diffusion through the perfect lattice, while in a real film grain boundaries are often much faster.", "definitions": "The migration barrier is the highest saddle of the lowest path found on which the guest can travel without end, over the defect's lowest form. The pair has to travel as a whole, so the vacancy must also get round the guest, or leave it and come back. A binding energy is positive where the two attract. The activation energies are the highest saddle over the lone guest on its site, with and without the cost of making the vacancy, and hold at low temperature while few guests are paired. But where a vacancy costs less than the binding energy, most guests on these sites are paired in equilibrium, so the one with equilibrium vacancies counts from the pair, and equals the migration barrier. Clusters aren't allowed for. A guest that prefers another sort of site has to pay that difference too. A removed host atom goes to a reservoir at either of two limits. Each is where the host meets that pure element (body-centred cubic Nb; N₂ gas) or, if that comes first, where the other element's vacancies cost nothing. Each method has its own limits, which are named as in r²SCAN. These are outer bounds, which ignore antisites, the host's other compounds and any that the guest would form. A relaxation volume is by how much the defect would swell the crystal at a fixed shape (which the bulk modulus also assumes), and directions are on the conventional cell's three axes.", "known_errors": "Against measurements, the main method's activation energies with equilibrium vacancies, taken at a pure element's chemical potential or midway between the two and not at these records' narrower limits, were 51% off on average (2.25 eV, and at worst 101% too high, for Mo in MoSi₂) for 10 cases in TiC, ZrC, NbC, NiAl, MoSi₂, TiSi₂, CoSi₂ and TiN, and 9 were too high. That misses our mark for the values. The other functionals erred alike. The cell's size and the search's limits explain a part. The rest, which wasn't tested, is probably that real samples are off stoichiometry, and diffuse by clusters of defects or along boundaries. So diffusion in a real film may be many decades faster. The barrier wasn't checked apart from the other terms. In tests, a final mesh 1.6 times as dense moved 9 barriers by 0.01 eV on average (0.4% of their size, and 0.03 eV at most), and 21 vacancies' formation energies by 0.03 eV on average (1.4% of their size, and 0.13 eV at most). Cells of twice the size moved 14 barriers by 0.09 eV on average (3.0% of their size, and 0.39 eV at most), and 12 vacancies' formation energies by 0.07 eV on average (2.3% of their size, and 0.29 eV at most). VASP in our DFT code's place moved 7 barriers by 0.01 eV on average (0.3% of their size, and 0.02 eV at most), and 4 vacancies' formation energies by 0.01 eV on average (0.3% of their size, and 0.02 eV at most). The search can miss a lower path or form. Of 53 routes that a test searched again, twice as hard and with other potentials, 4 ended with a saddle or a resting form over 0.1 eV lower, and 2 with one that much higher, by up to 23% of the barrier. Binding energies are less sure in proportion. The denser mesh moved 7 of them by 0.03 eV on average (9% of their size, and 0.06 eV at most), and the larger cells moved 10 by 0.04 eV (10%, and 0.14 eV at most).", "host": {"name": "Nb₂N", "structure": "ε-Fe₂N type, a hexagonal metal with half its octahedral holes filled", "space_group": "P-31m (162)", "r²SCAN lattice constants, Å": [5.304, 5.304, 4.977], "r²SCAN bulk modulus, GPa": 270, "supercell": "108 sites, at least 11.72 Å from their images", "formation energy, eV per atom": {"r²SCAN": -1.05, "PBEsol": -1.07, "RPBE": -0.81, "optB86b-vdW": -1.05}, "r²SCAN mean Bader charges, e": {"Nb": 0.89, "N": -1.78}, "r²SCAN chemical potentials, in eV from the pure elements'": {"Nb-rich": {"Nb": 0.0, "N": -3.15}, "N-rich": {"Nb": -1.58, "N": 0.0}}}, "values": {"migration barrier, eV": {"r²SCAN": 3.06, "PBEsol": 3.25, "RPBE": 2.95, "optB86b-vdW": 3.1}, "vacancy's formation energy, eV": {"against pure Nb": {"r²SCAN": 2.93, "PBEsol": 3.18, "RPBE": 2.66, "optB86b-vdW": 3.1}, "Nb-rich": {"r²SCAN": 2.93, "PBEsol": 3.18, "RPBE": 2.66, "optB86b-vdW": 3.1}, "N-rich": {"r²SCAN": 1.35, "PBEsol": 1.58, "RPBE": 1.44, "optB86b-vdW": 1.52}}, "activation energy with equilibrium vacancies, eV": {"Nb-rich": {"r²SCAN": 5.46, "PBEsol": 5.92, "RPBE": 5.09, "optB86b-vdW": 5.69}, "N-rich": {"r²SCAN": 3.88, "PBEsol": 4.31, "RPBE": 3.87, "optB86b-vdW": 4.11}}, "binding energy of the lowest pair, eV": {"r²SCAN": 0.53, "PBEsol": 0.52, "RPBE": 0.51, "optB86b-vdW": 0.51}, "activation energy at a fixed concentration of vacancies, eV": {"r²SCAN": 2.53, "PBEsol": 2.73, "RPBE": 2.43, "optB86b-vdW": 2.59}, "r²SCAN binding energy of a pair 4.98 Å apart, partly with the quicker settings, eV": 0.07, "the path's highest hop that moves the guest": {"in which": "the guest moves 3.08 Å", "its top over the lowest pair, eV": {"r²SCAN": 2.48, "PBEsol": 2.74, "RPBE": 2.34, "optB86b-vdW": 2.54}}, "directions": "That barrier is for travel within the (0 0 1) plane or any equivalent. A vacancy that goes further than 5.5 Å from the guest wasn't tried, and might open more directions at that barrier.", "migration barrier in all three dimensions (an upper bound), eV": {"r²SCAN": 3.66, "PBEsol": 3.96, "RPBE": 3.52, "optB86b-vdW": 3.79}, "agreement": "r²SCAN, PBEsol, RPBE and optB86b-vdW put the migration barrier from 2.95 to 3.25 eV, a spread of 10% of r²SCAN's value."}, "rates": {"about": "Each is log₁₀ of a rate in s⁻¹, as ν exp(−E/kT) with that functional's energy. ν is 4.2 THz, the frequency in a sine-shaped well of the limiting hop's r²SCAN height, length and mass. That leaves out the entropy and the number of equivalent hops, which can add two or more decades, and an error of 0.1 eV is 0.75 decades at 400 °C.", "one pair's passages over the highest saddle": {"100 °C": {"r²SCAN": -28.7, "PBEsol": -31.3, "RPBE": -27.2, "optB86b-vdW": -29.3}, "400 °C": {"r²SCAN": -10.3, "PBEsol": -11.7, "RPBE": -9.4, "optB86b-vdW": -10.6}, "800 °C": {"r²SCAN": -1.7, "PBEsol": -2.7, "RPBE": -1.2, "optB86b-vdW": -1.9}}}, "the lowest form, in r²SCAN": {"form": "The guest is on a site of Nb, 0.17 Å from its centre. Empty site: Nb (3.2 Å from the guest).", "guest's nearest atoms' distances, Å": {"N": [2.06, 2.13, 2.13]}, "guest's Bader charge, e": -0.33, "guest's Bader volume, Å³": 20.6, "guest's moment, μB": 0.0, "relaxation volume, Å³": -7.2, "atoms around the guest (x y z from it, Å)": "N -0.79 1.36 1.33; N 1.80 -0.11 -1.14; N -0.80 -1.61 -1.14; Nb 0.06 2.90 0.08; Nb -2.54 1.40 0.08; Nb -1.69 -0.12 -2.42; Nb 0.95 1.40 -2.42; Nb 2.68 1.36 0.11; Nb -2.51 -1.64 0.11; Nb 0.99 1.34 2.56; Nb -1.65 -0.19 2.56; Nb 0.95 -1.65 -2.40; Nb 0.09 -3.13 0.13; Nb 2.67 -1.65 0.13"}, "the highest saddle, in r²SCAN": {"on a hop in which": "an atom of Nb moves 2.88 Å", "that atom's nearest atoms' distances, Å": {"N": [2.13, 2.55, 2.59], "Nb": [2.57, 2.59]}, "guest's nearest atoms' distances, Å": {"N": [2.05, 2.14, 2.16]}, "guest's Bader charge, e": -0.33, "guest's Bader volume, Å³": 19.6, "guest's moment, μB": 0.0, "relaxation volume, Å³": -5.5, "atoms around the guest (x y z from it, Å)": "N -0.85 1.43 1.20; N -0.89 -1.51 -1.23; N 1.75 0.00 -1.26; Nb 0.87 1.47 2.43; Nb -1.76 -0.08 2.39; Nb 2.60 1.47 0.04; Nb -0.02 3.01 0.03; Nb 2.62 -1.53 -0.01; Nb -2.62 -1.53 0.01; Nb 0.85 1.51 -2.50; Nb 0.87 -1.55 2.48; Nb 0.87 -1.54 -2.49; Nb -0.01 -3.06 -0.02; Nb -1.82 -0.02 -2.48"}, "path": {"about": "Energies here are r²SCAN's with the quicker settings, over form A, which is the lowest with the final ones. These hops can be repeated without end, and each round advances the guest by 4.59 Å along [1 2 0] on average.", "forms": {"A": {"energy, eV": 0.0, "form": "The guest is on a site of Nb, 0.17 Å from its centre. Empty site: Nb (3.2 Å from the guest)."}, "B": {"energy, eV": 0.16, "form": "The guest is on a site of Nb, 0.15 Å from its centre. Empty site: Nb (3.2 Å from the guest)."}, "C": {"energy, eV": 0.38, "form": "The guest is on a site of Nb, 0.12 Å from its centre. Empty site: Nb (3.0 Å from the guest)."}, "D": {"energy, eV": 0.35, "form": "The guest is on a site of Nb, 0.09 Å from its centre. Empty site: Nb (3.0 Å from the guest)."}, "E": {"energy, eV": 0.18, "form": "The guest is on a site of Nb, 0.1 Å from its centre. Empty site: Nb (4.3 Å from the guest)."}, "F": {"energy, eV": 0.45, "form": "The guest is on a site of Nb, 0.15 Å from its centre. Empty site: Nb (3.0 Å from the guest)."}}, "hops": [{"from": "A", "to": "B", "in which": "an atom of Nb moves 2.89 Å", "top, eV": 2.85}, {"from": "B", "to": "C", "in which": "the guest moves 3.08 Å", "top, eV": 2.4}, {"from": "C", "to": "D", "in which": "an atom of Nb moves 2.94 Å", "top, eV": 2.94}, {"from": "D", "to": "E", "in which": "an atom of Nb moves 2.88 Å", "top, eV": 3.0}, {"from": "E", "to": "D", "in which": "an atom of Nb moves 2.88 Å", "top, eV": 3.0}, {"from": "D", "to": "C", "in which": "an atom of Nb moves 2.94 Å", "top, eV": 2.94}, {"from": "C", "to": "B", "in which": "the guest moves 3.08 Å", "top, eV": 2.4}, {"from": "B", "to": "A", "in which": "an atom of Nb moves 2.89 Å", "top, eV": 2.85}, {"from": "A", "to": "F", "in which": "an atom of Nb moves 2.94 Å", "top, eV": 2.85}, {"from": "F", "to": "F", "in which": "the guest moves 2.97 Å", "top, eV": 1.77}, {"from": "F", "to": "A", "in which": "an atom of Nb moves 2.94 Å", "top, eV": 2.85}]}, "run_times": ["r²SCAN relaxation of the perfect supercell, in our DFT code (108 atoms): 61 s on 16 vCPUs (AMD EPYC).", "r²SCAN single points at the full cutoff, on the fine mesh with a search for lower electronic states, and on the coarse mesh, in our DFT code, 12 runs (107 to 108 atoms): 33 to 55 s each on one H100.", "single points in PBEsol, RPBE, optB86b-vdW, in our DFT code, 4 runs (107 to 108 atoms): 11 to 67 s each on one H100.", "relaxations of a reference crystal or molecule in each functional, in our DFT code, 8 runs (1 to 9 atoms): 7 to 118 s each on 8 vCPUs (AMD EPYC).", "a search for forms and paths with the learned potential PET-OMat-S 1.0, which only proposes structures (107 atoms): 730 s on 8 vCPUs (AMD EPYC).", "a stretch of the search for the lowest path, which is many r²SCAN relaxations and elastic bands, in our DFT code (107 atoms): 288 s on one H100.", "a search for single sites' forms with the learned potential PET-OMat-S 1.0, which only proposes structures, 2 runs (107 to 108 atoms): 42 to 229 s each on 4 vCPUs (AMD EPYC, Intel Xeon).", "r²SCAN relaxations of one site, in our DFT code, 2 runs (107 to 108 atoms): 321 to 442 s each on 8 vCPUs (AMD EPYC, AMD EPYC 9755)."]}